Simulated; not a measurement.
{"formula": "YCuW2O8", "space_group": "P-1", "property": "point defect", "of": {"defect": "Mg on Cu's site"}, "method": {"name": "HSE06 supercell at one k-point, with the atoms held where r²SCAN left them after a search in PBEsol, and corrected for its size", "program": "VASP 6.6.1, with our DFT code for the band gap and the permittivities, and pydefect 0.10.1 for the correction"}, "notes": ["Charges from +1 to −1 were calculated, in a supercell of 72 atoms whose images lie 10.0 Å apart. There, at one mean-value k-point, away from Γ, VASP relaxed eleven defect structures with PBEsol, and then, with r²SCAN, the best at each charge that the defect held. A relaxation stops, often at its first step in the second functional, once it is predicted to gain under 4 meV more in the first or 8 meV in the second, and that gain is counted. One that runs out of steps may have up to 50 meV left. The size correction (after Kumagai and Oba) uses a static permittivity of 12 to 23 by axis.", "Only the nearest neighbours are listed, so longer bonds may be left out.", "The remaining notes are on the crystal's structure and ground state.", "A real form can lie above another if it is made at high pressure or temperature. DFT can also misrank two forms, as r²SCAN puts rutile above anatase, and hcp Co above bcc.", "r²SCAN binds monovalent Cu in oxides too weakly against divalent Cu and the metal, by about 0.1 eV for each Cu atom in our test against measurement. So it makes Cu₂O unstable against CuO and Cu, though the real one is stable.", "r²SCAN puts Cu's and Ag's filled d levels too high, so such a compound's gap is typically 0.8 to 1.5 eV too narrow, and can close."], "caution": "Some of these results are doubtful; see the notes after them.", "structure": {"cell": {"a": 4.999, "b": 6.013, "c": 6.038, "alpha": 109.62, "beta": 91.91, "gamma": 113.13}, "sites": [["Y", "1a", 0, 0, 0], ["Cu", "1f", 0.5, 0, 0.5], ["W", "2i", 0.2439, 0.4799, 0.6714], ["O", "2i", 0.007, 0.255, 0.7868], ["O", "2i", 0.0323, 0.6935, 0.6685], ["O", "2i", 0.457, 0.2958, 0.5242], ["O", "2i", 0.4906, 0.2662, 0.0717]], "relaxed_in": "r²SCAN", "starting_structure": "a calculated one from the Materials Project"}, "values": {"host_band_gap_eV": 2.36, "stable_charges": [1, 0], "further_charges_may_be_stable": true, "transition_levels": [{"charges": "+1/0", "above_valence_band_eV": 1.9, "below_conduction_band_eV": 0.47}]}, "ground_state": {"method": "r²SCAN", "program": "our DFT code", "energy_above_hull_meV_per_atom": 21, "magnetic_order": "none"}, "notes_on_the_results": {"notes": ["VASP then ran HSE06 on three of the defect's structures and on the perfect cell, with the atoms held. Those are the states that were stable in r²SCAN or might become so, and the hybrid hasn't tested any other charge. The valence-band top is the perfect cell's highest level, moved by r²SCAN's step from its k-point to the true top, and the gap of 2.4 eV is HSE06's by our DFT code. These values leave out spin–orbit coupling, which narrows the ground state's gap by 0.03 eV.", "As the Fermi level rises through the gap, the defect's charge goes from +1 to 0. (+1/0) lies 1.90 eV above the valence-band top and 0.47 eV below the conduction-band bottom. No negative state was found to be stable in the gap (but no starting structure put a second electron into the first one's distortion).", "Counting from the valence-band top, the study from r²SCAN's energies, in the same gap, has (+1/0) at 1.83 eV. That study's energy at a charge of 0 isn't plain r²SCAN's, whose self-interaction tends to spread a carrier. The trapped electron's energy is taken from its orbital, as calculated in the same structure without that carrier.", "At a charge of +1, it has 5 O at 2.02 to 2.26 Å, where Cu had 2 O at 1.83 Å, and lies 1.0 Å off the site. At a charge of 0, with one unpaired electron and 76% of the atoms' spin on one W, it has 6 O at 2.05 to 2.26 Å, where Cu had 2 O at 1.83 Å, and lies 1.1 Å off the site.", "With self-interaction taken out, the study in r²SCAN traps an electron 0.53 eV from the conduction-band bottom, at a charge of 0. Methods can differ by half an eV or more on such a carrier, even on one structure.", "At a charge of −1 the extra electrons spread widely from each of the search's usual starting structures that settled in PBEsol, whose conduction band lies too low. So three distorted starting structures were relaxed again at a k-point where that band lies 0.19 eV higher. None gave a settled structure with those electrons localised in the gap. A DX centre isn't ruled out.", "The remaining notes are on the crystal's structure and ground state.", "Another structure of this formula, a measured one (COD 2002699) in space group P2/c, lies 6 meV per atom below the crystal."], "on_the_method": {"known_error": "Twenty donors' levels were 0.13 eV from measured ones on average, but the eight deeper than 0.1 eV were 0.3 off and the worst 1.2."}}, "run_times": {"this_property": ["Our DFT code, r²SCAN single point (12 atoms, 64 k-points): 11 s on 4 vCPUs (Intel Xeon).", "Our DFT code, HSE06 single point with band energies (12 atoms, 120 k-points, bands at 4 k-points): 2.4 min on 16 vCPUs (Intel Xeon).", "Our DFT code, r²SCAN single point with band energies (12 atoms, 150 k-points, bands at 4 k-points): 19 s on 4 vCPUs (Intel Xeon).", "Our DFT code, r²SCAN DFPT Γ-point phonons, permittivity and Born charges with their ground state (12 atoms, 120 k-points, further k-points of its own for the field's response): 53 s on 16 vCPUs (AMD EPYC).", "pydefect, finite-size charge corrections, 18 runs: 1 to 4 s each on 4 vCPUs, summing to 48 s.", "Its runs, timed or not, include those on the perfect crystal, and the semilocal search for the defect's structures."]}}